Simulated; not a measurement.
{"formula": "Pu2H2TeSe", "space_group": "P-3m1", "property": "magnetic ground state among collinear orders", "method": {"name": "r²SCAN", "program": "dft", "known_error": "On compounds of Ce, Yb and the actinides in our tests, it told rightly whether a magnet has a net moment or is an antiferromagnet in 29 of 41, and gave moments to 30 of 43 that have no magnetic order."}, "notes": ["The moments are spins alone, and a site's is that within a sphere whose radius is about 0.4 of its atom's shortest bond.", "The values with spin–orbit coupling rest on a further run, with no atom moved and the spins started along c. All the others leave it out. A small change in an actinide's spin doesn't show that the coupling matters little.", "The polarisation is averaged over about 0.1 eV.", "A partly filled 5f shell has several states in r²SCAN, and a calculation can end in one that is up to 0.1 eV per atom above the lowest, with another gap and another ranking of the magnetic orders. In our tests, r²SCAN's volumes for metals with moments on plutonium ran from 6% too small to 10% too large.", "The moments on plutonium are the spins alone, without the orbital moment, which opposes the spin and is usually as large or larger. The real moments on plutonium, and their order, may be quite different, and in many such metals they vanish. With five 5f electrons plutonium's real moment is about 1 μB at most, and with six it is zero, so a larger spin here doesn't mean a larger real moment.", "r²SCAN can give a metal moments that are too large, or that the real one lacks, and can choose the wrong order."], "caution": "Some of these results are doubtful; see the notes after them.", "structure": {"cell": {"a": 4.006, "c": 8.281}, "sites": [["Pu", "2d", "1/3", "2/3", 0.2667], ["H", "2d", "1/3", "2/3", 0.7422], ["Te", "1a", 0, 0, 0], ["Se", "1b", 0, 0, 0.5]], "relaxed_in": "r²SCAN", "starting_structure": "a calculated one from the Alexandria database"}, "values": {"magnetic_order": "ferromagnetic", "kind_of_order_is_decided_in_this_method": false, "net_moment_μB_per_formula_unit": 10.0, "magnetisation_T": 1.01, "site_moments_μB": {"Pu": 4.35, "Te": -0.1, "Se": -0.08}, "spin_polarisation_at_fermi_level_percent": 100, "whole_band_gap_of_the_insulating_spin_eV": 1.83, "with_spin_orbit": {"sizes_of_spin_moments_μB": {"Pu": 4.17}, "net_spin_moment_μB_per_formula_unit": 9.68}, "without_it_on_the_same_k_points": {"sizes_of_spin_moments_μB": {"Pu": 4.35}, "net_spin_moment_μB_per_formula_unit": 10.0}, "list_of_orders": [{"order": "spins opposed in 2/3 of the Pu–Pu pairs at 4.00 Å, 2/3 at 6.00 Å and 2/3 at 6.39 Å", "energy_meV_per_magnetic_atom": -1.6}, {"order": "spins opposed in 2/3 of the Pu–Pu pairs at 4.00 Å, all at 6.00 Å and all at 6.39 Å", "energy_meV_per_magnetic_atom": -0.3}, {"order": "parallel spins", "energy_meV_per_magnetic_atom": 0}, {"order": "spins opposed in 2/3 of the Pu–Pu pairs at 4.00 Å, half at 6.00 Å and half at 6.39 Å", "energy_meV_per_magnetic_atom": 4.8}]}, "ground_state": {"method": "r²SCAN", "program": "dft", "energy_above_hull_meV_per_atom": 12}, "notes_on_the_results": {"notes": ["By their coarse meshes of k-points, the list's energies can be several meV off.", "The magnetic order is undecided, since an order that lay near or below parallel spins in rougher runs has no final run on this structure. The values are for the lowest that has one. The pairs that Te or Se bridges at over 140° are Pu–Se–Pu at 6.03 Å (180°); and Pu–Te–Pu at 6.40 Å (180°).", "This is the lowest state found from ten collinear starts. The list's distances and energies, per Pu, are from rougher runs with fewer k-points, on the structure to which parallel spins first relaxed. With the two compared states relaxed and with the full k-points, the best other state lies 11.6 meV per Pu higher. The list leaves out further states, from +8.5 up.", "Parallel spins gain 18.1 meV per Pu by a distortion that changes the crystal's symmetry, to which an opposed order led. Much of that gain may come from another filling of the f orbitals, and not from the atoms' moves.", "A distortion to a lower symmetry strains the crystal by up to 0.3% and shifts atoms by up to 0.02 Å, which is averaged out in the structure that is given. Before that averaging, Pu has 3 H (1 at 2.30, 1 at 2.31 and 1 at 2.33 Å).", "Another order, which lay 0.3 meV per Pu below parallel spins in the rougher runs, has no final run on this state's structure. So their lead may be smaller.", "It is a half-metal, with its gap in the minority spin. DFT can miss strong correlation in the 5f bands of plutonium, so the real states at the Fermi level may be quite different.", "Spin–orbit coupling takes the ground state's density of states at the Fermi level from 0.35 to 0.44 per eV per atom."]}}